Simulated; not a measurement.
{"formula": "SrY2S4", "space_group": "Cmcm", "property": "point defect", "of": {"defect": "interstitial H"}, "method": {"name": "r²SCAN+rVV10 supercell at one k-point, searched from several starting structures in PBEsol, corrected for its size, and set against HSE06's band edges", "program": "VASP 6.6.1, with our DFT code for the band edges and the permittivity, and pydefect 0.10.1 for the correction", "known_error": "Hydrogen's levels were 0.07 eV from measured ones on average in eight semiconductors; formation energies were 0.5 eV off for Schottky and Frenkel pairs, nearly all in halides, and a like calculation of neutral oxygen vacancies was 0.8 eV off."}, "notes": ["Charges from +1 to −1 were calculated, in a supercell of 70 atoms whose images lie 11.8 Å apart. There, at one mean-value k-point, away from Γ, VASP relaxed eleven defect structures with PBEsol, and then, with r²SCAN+rVV10, the best at each charge that the defect held. A relaxation stops, often at its first step in the second functional, once it is predicted to gain under 4 meV more in the first or 8 meV in the second, and that gain is counted. One that runs out of steps may have up to 50 meV left. The size correction (after Kumagai and Oba) uses a static permittivity of 14 to 34 by axis.", "The remaining notes are on the crystal's structure and ground state.", "The gap in r²SCAN+rVV10 is typically 20 to 30% too narrow, by our tests."], "caution": "Some of these results are doubtful; see the notes after them.", "values": {"host_band_gap_eV": 2.24, "stable_charges": [1, -1], "further_charges_may_be_stable": true, "transition_levels": [{"charges": "+1/-1", "above_valence_band_eV": 2.17, "below_conduction_band_eV": 0.07}], "formation_energy_with_fermi_level_at_valence_band_top_eV": {"+1": -0.58, "-1": 3.77}, "formation_energy_with_fermi_level_in_mid_gap_eV": 0.54, "growth_for_these_energies": {"favours_the_defect": "most", "chemical_potentials_from_elements_at_0_K_eV": {"H": -0.71}, "in_equilibrium_with": ["H₂ gas at 1000 K and 1 bar"]}}, "structure": {"cell": {"a": 3.956, "b": 12.995, "c": 13.351}, "sites": [["Sr", "4c", 0, 0.1124, 0.25], ["Y", "8f", 0, 0.3657, 0.0692], ["S", "4a", 0, 0, 0], ["S", "4c", 0, 0.4491, 0.25], ["S", "8f", 0, 0.2701, 0.615]], "relaxed_in": "r²SCAN+rVV10", "starting_structure": "a calculated one from the Alexandria database"}, "ground_state": {"method": "r²SCAN+rVV10", "program": "our DFT code", "energy_above_hull_meV_per_atom": 15, "magnetic_order": "none"}, "notes_on_the_results": {"notes": ["Aligned by the mean electrostatic potential, HSE06's valence-band top lies 0.38 eV below r²SCAN+rVV10's, and its conduction-band bottom 0.16 eV above r²SCAN+rVV10's, whose gap is 1.70 eV with the supercell's settings. Unless it is said below, a deep level stays put while those edges move, so its depth changes by that edge's shift.", "The level (+1/−1) takes more than one electron at once, but there the charge 0 lies 0.05 eV higher by a hydrogen-like estimate, so near that a negative U isn't shown.", "At a charge of +1, it has 1 S at 1.37 Å. At a charge of −1, it has 2 Y at 2.06 Å.", "H₂ is taken as no richer than at 1000 K and 1 bar, and all else is at 0 K. Steam and hydrogen's other gaseous compounds are counted only as solids at 0 K, so in a crystal that hydrogen reduces easily the true formation energy is higher. With the Fermi level less than 0.58 eV above the valence-band top its energy is below zero, so it would form until it had pushed the Fermi level back.", "The level (+1/−1) lies so near the conduction-band bottom that the charge −1 may not be stable. Only its likeliest places were calculated, so a lower one may have been missed. Only the nearest neighbours are listed, so longer bonds may be left out.", "The remaining notes are on the crystal's structure and ground state.", "The crystal lies 15 meV per atom above another structure of this formula, one from the Materials Project in space group Pnma."]}, "run_times": {"this_property": ["Our DFT code, r²SCAN single point, 2 runs (14 atoms): 8 s (24 k-points) and 19 s (180 k-points) on 4 vCPUs (AMD EPYC).", "Our DFT code, r²SCAN single point with band energies (14 atoms, 24 k-points, bands at 82 k-points): 12 s on 16 vCPUs (AMD EPYC).", "Our DFT code, r²SCAN single point with band energies, 3 runs (14 atoms): from 11 s (24 k-points, bands at 10 k-points) to 17 s (96 k-points, bands at 4 k-points) on 4 vCPUs (AMD EPYC), summing to 42 s.", "Our DFT code, HSE06 single point with band energies (14 atoms, 24 k-points, bands at 1 k-point): 65 s on 16 vCPUs (AMD EPYC).", "Our DFT code, r²SCAN DFPT Γ-point phonons, permittivity and Born charges with their ground state (14 atoms, 48 k-points, further k-points of its own for the field's response): 69 s on 16 vCPUs (AMD EPYC).", "Our DFT code, r²SCAN DFPT Γ-point phonons with their ground state (14 atoms, 192 k-points): 68 s on 16 vCPUs (AMD EPYC).", "pydefect, finite-size charge corrections, 11 runs: 2 s each on 4 vCPUs (Intel Xeon), summing to 22 s.", "Its runs, timed or not, include those on the perfect crystal, and any on an element, but not those behind its hull of competing phases."]}}